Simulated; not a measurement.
{"defect": "a vacancy of O", "passivant": "F", "place": "1.0 Å into the β-Ga₂O₃ from interface 1, β-Ga₂O₃(-201) under amorphous SiO₂", "stack": "amorphous SiO₂ on β-Ga₂O₃(-201)", "series": ["the passivants of one O vacancy (at O145, a vacancy of O) in a stack of amorphous SiO₂ on β-Ga₂O₃(-201), by the passivant"], "model": "The clean cell has 249 atoms and is 10.6 × 10.6 Å in the plane. It repeats 14 Å of β-Ga₂O₃ and 13 Å of amorphous SiO₂, with no vacuum. The periodic stack has 14 Å of β-Ga₂O₃(-201), at its own lattice, and 13 Å of amorphous SiO₂, with two abrupt interfaces and no hydrogen. The glass was melted and quenched between the crystal's faces, with springs to keep the crystal whole, on the learned potential NEP89, and then annealed on the learned potential PET-MAD, while a restraint kept the layers from polarising along the normal. This one was chosen from 8 that r²SCAN relaxed, by their energies, gaps, built-in fields and odd coordinations. r²SCAN aged it by keeping whichever of 210 local disturbances lowered it, and relaxed its atoms and its period. In r²SCAN its highest filled orbital is a tail state, mostly on one O atom. It is one model of many possible local structures. In HSE06 the clean stack has filled states on O up to 0.4 eV over the crystal's valence edge, which can take a hole from a defect.", "method": "Plane-wave PAW DFT in our DFT code, with waves that fade out about a cutoff of 510 eV and end at 561, the one k-point (¼, ¼, ¼) and 0.01 eV of Gaussian smearing. The meta-GGA r²SCAN and the screened hybrid HSE06 each relaxed all the atoms, at a fixed lattice. The learned potential PET-MAD, which knows no charge, relaxed 46 starts of the bare defect and 46 with the passivant, and proposed their forms. Rough neutral single points, and then the relaxed states' orbitals, suggested which charges could be stable with the Fermi level between about -0.9 and 5.8 eV on HSE06's scale below. No charge past ±4 was tried, nor past ±2 in a cell that differs from the clean one only by an O atom or an added H. r²SCAN relaxed the likeliest forms, and any that were built by rule, with the charge +2, +1 or 0 when bare and +1, 0 or −1 with the passivant. In each charge that the bare defect or the passivated one held, it also relaxed any new form among the lowest two that another learned potential found from those forms and 32 or more distortions. For the bare and the passivated defect that search had two rounds, whose starts and forms are counted together, repeats included. The second had more and other distortions, and handed up to twice as many forms to r²SCAN. HSE06 relaxed the lowest of them, and further starts. Each charge's lowest state was then solved again with a free spin and a search for lower electronic states. A charge counts only if it stays at the defect, and its periodic images are removed by this study's own solution of Komsa and Pasquarello's model for layered dielectrics. The single points are only of the charges that HSE06 holds. So small a cell can't show a shallow level. A layer's band edges are calculated apart, in the same functional on a k-mesh, and lined up by the potential at its inner atoms. They are the bulk material's, and lack a thin layer's confinement, though a monolayer's are those of the lone sheet. A crystal's have r²SCAN's shift from spin–orbit coupling, which nothing else has, and a glass's lie in the tails of its bands. No energy has vibrations or temperature.", "known_errors": "Against 10 measured activation energies of H₂'s reaction with dangling bonds and of the H's loss, with zero-point terms, HSE06 was 0.35 eV off on average (16% of their size). That missed our marks, but beat predicting no change between like cases. The others' mean misses were: HISS 0.36 eV (17%), r²SCAN 0.39 eV (18%). At the Si and Ge of a channel, its barriers counted from H₂ in the gas were on average 0.33 eV too low (21%), and its energies to free an H atom 0.48 eV too high (18%). Some of the measured barriers count from H₂ dissolved in the oxide, which could move that first error by 0.1 eV (6%) either way. Those are all in Si, SiGe, SiC or SiO₂, and no other material's, passivant's or step's energy was checked. r²SCAN's anharmonic X–H stretches were on average 2.6% from 12 measured ones, some of them on free surfaces. That failed our check, as it did no better between like cases than predicting no change. Against 10 measured levels of dangling bonds at Si and SiC under SiO₂, HSE06 was 0.58 eV off on average (28% of the gap). That failed our check, as it did no better between like cases than predicting no change. On Si its +1/0 levels were on average 0.31 eV too low (28%), and its 0/−1 levels 0.13 eV too high (12%). On SiC those of a C adatom over a second-layer C, which may not be the measured centre, were 2.01 eV too high (62%). Against 46 measured levels of main-group defects in bulk crystals, placed in the middle of such stacks' channels, HSE06 gave a value for 43, and was 0.13 eV off on average (7% of the gap). That missed our marks, but beat predicting no change between like cases. Against 24 measured levels of transition metals placed likewise, HSE06 was 0.18 eV off on average (13% of the gap). That passed our check. Against 9 measured levels in insulators, which are less surely assigned, HSE06 gave a value for 7, and was 0.54 eV off on average (8% of the insulator's calculated gap), mostly too low. That missed our marks, but beat predicting no change between like cases. Against 36 measured valence offsets at insulators, HSE06 was 0.73 eV off on average (36% of their size), mostly too low. That missed our marks, but beat predicting no change between like cases. HSE06's isotropic hyperfine couplings were a median of 22% from 9 measured ones. That missed our marks, but beat predicting no change between like cases. This stack's HSE06 barrier for holes from β-Ga₂O₃ into amorphous SiO₂, as a mean over its interfaces, is 0.39 eV (39%) under the median of 3 laboratories' measurements, which span 0.8 eV. A 4×4 k-mesh moved r²SCAN's formation energies of seven defects by up to 0.03 eV (about 1%) in a stack on Si that is 12 Å wide, and a Si vacancy's by 0.18 eV (about 5%) in one of 11 Å. The search for forms had one round unless the method says two, and it can miss a lower one, above all in a glass. After one round, a harder search put some charge over 0.1 eV lower in r²SCAN in 18 of 70 random defects, by 0.55 eV on average (19% of those formation energies) and up to 1.3. After two, a third round did so in 8 of 50 others, by 0.47 eV on average (23% of those formation energies) and up to 1.0. A state with fewer than two unpaired electrons had our DFT code's light search for lower electronic states, and its standard one lowered none of 180 such states. In 139 defects, VASP's r²SCAN levels on the same structures differed by 0.02 eV on average (0.8% of the first layer's HSE06 gap). In 73 cases drawn at random, a wider search from another seed found a passivated form over 0.1 eV lower in r²SCAN for 21, by up to 3.44 eV (74% of its binding energy). In 69 cases, VASP's r²SCAN binding energy on the same structures differed by 0.03 eV on average (0.5%).", "notes": ["The lone interstitial: In HSE06's charge −1 it brings the new bond Ga41–F250. Charge +3, +2 and +1 is lower in part of the gap, with holes in a new bond between two of the stack's anions beside the F.", "With the passivant: At a level outside the gap of β-Ga₂O₃, one of the two charges would in time give its carrier to those bands. It stays at the defect here, since this thin cell's gap is wider or its own atoms hold it.", "The interstitial F that some binding energies count from isn't at the named place in every charge. In HSE06 its charge −1 lies 4.6 Å into the β-Ga₂O₃."], "conventions": "Edges, levels and orbitals count from each functional's own valence edge of β-Ga₂O₃, where that layer comes nearest to the bare defect, though a lone interstitial inside that layer counts from the edge at its own place. A built-in field makes that edge vary with depth, which moves any energy that changes the charge. A binding energy is what it takes to remove the passivant, and a reaction energy is negative where passivation gives energy off. An energy at an edge or at mid-gap has the Fermi level there in β-Ga₂O₃, and each defect in its lowest held charge. Atoms keep their numbers in the clean stack, added ones follow those, and z runs across the layers. Each near atom is at its periodic image nearest the defect, so a bond may cross the cell's edge. An IAO charge is an atom's charge in our DFT code's intrinsic atomic orbitals.", "band_edges_eV": {"HSE06": {"β-Ga₂O₃": {"valence": 0.0, "conduction": 4.19}, "amorphous SiO₂": {"valence": -0.86, "conduction": 6.62}}, "HISS": {"β-Ga₂O₃": {"valence": 0.0, "conduction": 5.35}, "amorphous SiO₂": {"valence": -0.9, "conduction": 7.64}}, "TASK": {"β-Ga₂O₃": {"valence": 0.0, "conduction": 4.22}, "amorphous SiO₂": {"valence": -0.95, "conduction": 7.54}}, "r²SCAN": {"β-Ga₂O₃": {"valence": 0.0, "conduction": 3.02}, "amorphous SiO₂": {"valence": -0.86, "conduction": 5.5}}, "G₀W₀ from HSE06, in the bulk crystal, on HSE06's scale, with no like correction to the defect's levels": {"known_error": "G₀W₀'s edges aren't shown to be better than the hybrids'. It has no vertex terms or vibrations, its gap of Si is 1.41 eV, or 26% over the 1.12 measured at room temperature, and a start from r²SCAN made seven crystals' gaps 6 to 15% narrower.", "β-Ga₂O₃": {"valence": -1.09, "conduction": 4.38}}}, "binding_energy_eV": {"against a free F atom": {"with both in charge +1": {"HSE06": 6.2, "HISS": 6.46, "r²SCAN": 6.43}, "with both in charge 0": {"HSE06": 4.33, "HISS": 4.56, "r²SCAN": 4.66}, "at the valence edge": {"HSE06": 3.56, "HISS": 3.18, "r²SCAN": 4.75}, "at mid-gap": {"HSE06": 5.66, "HISS": 5.85, "r²SCAN": 6.26}, "at the conduction edge": {"HSE06": 4.33, "HISS": 4.67, "r²SCAN": 4.81}}, "against interstitial F, as found at one place 6.3 Å into the β-Ga₂O₃": {"at the valence edge, with that as the fluoride ion": {"HSE06": 4.23, "r²SCAN": 4.19}, "at mid-gap, with that as the fluoride ion": {"HSE06": 4.23, "r²SCAN": 4.19}, "at the conduction edge, with that as the fluoride ion": {"HSE06": 0.81, "r²SCAN": 1.24}, "at the valence edge, with that in its lowest charge, which in HSE06 is +3": {"HSE06": -0.73, "r²SCAN": 2.56}}}, "reaction_energy_at_mid-gap_eV": {"exchanging atoms with F₂ molecules": {"HSE06": -4.88, "HISS": -5.2, "r²SCAN": -5.41}, "from HF, giving off 1/2 H₂": {"HSE06": -1.98, "HISS": -2.16, "r²SCAN": -2.59}}, "effect on the gap of β-Ga₂O₃": {"bare, it has a deep level in the gap; with the passivant, it has a deep level in the gap": ["HSE06", "HISS", "TASK"], "bare, it has a deep level in the gap; with the passivant, it has the charge +1 across the gap, as a fixed charge or an ionised donor": ["r²SCAN"]}, "lowest_held_charges_as_the_Fermi_level_rises_through_that_gap": {"bare": {"HSE06": ["+2", "0"], "HISS": ["+2", "0"], "TASK": ["+2", "0"], "r²SCAN": ["+2", "0"]}, "passivated": {"HSE06": ["+1", "0"], "HISS": ["+1", "0", "−1"], "TASK": ["+1", "0", "−1"], "r²SCAN": ["+1"]}}, "charge_transition_levels_eV": {"bare": {"+2/+1, which are never the lowest together in HSE06": {"HSE06": 2.64, "HISS": 3.29, "TASK": 1.73, "r²SCAN": 1.68}, "+2/0": {"HSE06": 2.45, "HISS": 3.13, "TASK": 1.63, "r²SCAN": 1.54}, "+1/0, which are never the lowest together in HSE06": {"HSE06": 2.27, "HISS": 2.97, "TASK": 1.53, "r²SCAN": 1.4}}, "passivated": {"+1/0": {"HSE06": 4.13, "HISS": 4.87, "TASK": 3.49, "r²SCAN": 3.17}, "0/−1": {"HSE06": 4.44, "HISS": 5.25, "TASK": 4.18, "r²SCAN": 3.58}}}, "agreement_of_the_functionals": {"spread_of_the_binding_energy_at_mid-gap": "0.60 eV, or 11% of HSE06's binding energy", "all_give_the_reaction_with_the_elements_one_sign": true}, "bare_at_mid-gap_in_HSE06": [{"charge": "+2", "net_spin_moment_mu_B": 0, "atoms": [{"atom": "Ga57", "bonds_angstrom": {"O132": 1.809, "O144": 1.834, "O185": 1.859, "O245": 2.239}, "bond_angles_degrees": [83.0, 89.6, 105.5, 115.5, 130.0, 139.8], "iao_charge": 1.2, "iao_charge_in_the_clean_stack": 1.19}, {"atom": "Ga58", "bonds_angstrom": {"O203": 1.779, "O149": 1.85, "O138": 1.875, "O185": 1.913}, "bond_angles_degrees": [77.2, 93.9, 98.5, 107.2, 124.0, 161.2], "iao_charge": 1.19, "iao_charge_in_the_clean_stack": 1.16}, {"atom": "Ga48", "bonds_angstrom": {"O112": 1.894, "O121": 1.928, "O125": 1.929, "O110": 1.937, "O103": 1.937}, "iao_charge": 1.13, "iao_charge_in_the_clean_stack": 1.14}, {"atom": "Ga46", "bonds_angstrom": {"O108": 1.9, "O142": 1.911, "O113": 1.94, "O129": 2.007, "O102": 2.022}, "iao_charge": 1.13, "iao_charge_in_the_clean_stack": 1.12}, {"atom": "O124", "bonds_angstrom": {"Si165": 1.667, "Ga53": 2.1, "Ga47": 2.105}, "bond_angles_degrees": [93.5, 121.9, 131.0], "iao_charge": -0.82, "iao_charge_in_the_clean_stack": -0.82}], "distances_across_the_defect_angstrom": {"Ga57–Ga58": 3.45, "Ga58–Ga48": 4.0, "Ga57–Ga48": 4.34}, "new_bonds_angstrom": {"Ga57–O245": 2.24, "O138–Si152": 1.92}, "broken_bonds_angstrom": {"Ga46–O124": 2.55}, "largest_move_of_a_host_atom_angstrom": {"within 5 Å": 0.8, "beyond": 0.34}, "localised_orbitals": [{"eV": 4.01, "spin": "both", "filling": 0.0, "share_on_the_near_atoms": 0.47, "largest_shares": {"Ga57": 0.11, "Ga58": 0.08, "O185": 0.06, "O144": 0.04}}, {"eV": 5.39, "spin": "both", "filling": 0.0, "share_on_the_near_atoms": 0.39, "largest_shares": {"Ga57": 0.11, "Ga58": 0.07, "O185": 0.04, "Ga48": 0.03}}], "included_correction_for_periodic_images_eV": 0.27}], "passivated_in_HSE06": [{"charge": "+1", "net_spin_moment_mu_B": 0, "atoms": [{"atom": "F250", "bonds_angstrom": {"Ga57": 1.93, "Ga58": 1.951}, "bond_angles_degrees": [100.3], "iao_charge": -0.43}], "new_bonds_angstrom": {"Ga57–F250": 1.93, "Ga58–F250": 1.95}, "largest_move_of_a_host_atom_angstrom": {"within 5 Å": 0.25, "beyond": 0.11}, "included_correction_for_periodic_images_eV": 0.07, "near_atoms_angstrom": {"F250": [-0.02, 0.04, 0.07], "Ga57": [1.87, 0.18, 0.43], "Ga58": [-0.34, -1.82, 0.59], "Ga48": [-1.18, 1.24, -1.47], "O185": [1.59, -1.47, 1.31], "O144": [2.03, 1.97, 0.17], "O103": [0.55, 1.6, -2.33], "O149": [-2.07, -2.01, -0.15], "O121": [-2.78, 0.72, -0.56], "O110": [-1.53, -0.41, -2.48], "O125": [-0.71, 2.84, -0.47], "O138": [0.63, -2.86, -0.57], "O132": [2.91, -0.69, -0.73], "O203": [-0.92, -2.09, 2.26], "O91": [1.23, -1.21, -2.76], "Ga47": [0.97, 3.13, -1.23], "Ga52": [2.25, -2.3, -1.63]}}, {"charge": "0", "net_spin_moment_mu_B": 1, "atoms": [{"atom": "F250", "bonds_angstrom": {"Ga58": 1.916, "Ga57": 2.113}, "bond_angles_degrees": [98.5], "iao_charge": -0.45}, {"atom": "Ga57", "bonds_angstrom": {"O132": 1.87, "O144": 1.977, "O185": 2.078, "F250": 2.113}, "bond_angles_degrees": [78.4, 82.3, 89.9, 97.4, 98.1, 168.2], "iao_charge": 0.83, "iao_charge_in_the_clean_stack": 1.19}], "new_bonds_angstrom": {"Ga57–F250": 2.11, "Ga58–F250": 1.92}, "largest_move_of_a_host_atom_angstrom": {"within 5 Å": 0.49, "beyond": 0.19}, "hirshfeld_spins": {"Ga57": 0.53, "O144": 0.09, "O185": 0.08}, "hyperfine_couplings_MHz": [{"atom": "Ga57", "isotope": "Ga-69", "isotropic": 5914.2, "principal_values": [5844.3, 5855.4, 6042.9]}, {"atom": "F250", "isotope": "F-19", "isotropic": 250.5, "principal_values": [218.0, 219.2, 314.4]}, {"atom": "O144", "isotope": "O-17", "isotropic": -161.0, "principal_values": [-184.7, -149.5, -148.8]}, {"atom": "O185", "isotope": "O-17", "isotropic": -106.5, "principal_values": [-130.7, -94.6, -94.3]}], "localised_orbitals": [{"eV": 3.2, "spin": "up", "filling": 1.0, "share_on_the_near_atoms": 0.8, "largest_shares": {"Ga57": 0.49, "O144": 0.1, "O185": 0.1}}], "included_correction_for_periodic_images_eV": 0.0}, {"charge": "−1", "net_spin_moment_mu_B": 0, "atoms": [{"atom": "F250", "bonds_angstrom": {"Ga58": 1.896, "Ga48": 2.058}, "bond_angles_degrees": [135.9], "iao_charge": -0.45}, {"atom": "Ga57", "bonds_angstrom": {"O132": 2.045, "O144": 2.131}, "bond_angles_degrees": [88.9], "iao_charge": 0.45, "iao_charge_in_the_clean_stack": 1.19}, {"atom": "O185", "bonds_angstrom": {"Si152": 1.587, "Ga58": 1.924}, "bond_angles_degrees": [135.4], "iao_charge": -0.86, "iao_charge_in_the_clean_stack": -0.83}], "new_bonds_angstrom": {"Ga48–F250": 2.06, "Ga58–F250": 1.9}, "broken_bonds_angstrom": {"Ga57–O185": 2.37}, "largest_move_of_a_host_atom_angstrom": {"within 5 Å": 0.76, "beyond": 0.39}, "localised_orbitals": [{"eV": 3.56, "spin": "both", "filling": 1.0, "share_on_the_near_atoms": 0.77, "largest_shares": {"Ga57": 0.51, "O144": 0.09}}], "included_correction_for_periodic_images_eV": 0.07}], "higher_forms_with_the_passivant": {"charge −1": {"r²SCAN": [{"eV_higher": 0.36, "net_spin_moment_mu_B": 0, "new_bonds_angstrom": {"Ga48–F250": 1.86, "Ga57–F250": 1.98}, "broken_bonds_angstrom": {"Ga57–O185": 3.11, "Ga58–O149": 2.81, "Ga59–O220": 2.83}}]}}, "run_times": ["r²SCAN relaxation in our DFT code (249 atoms): 51 s on 16 vCPUs (AMD EPYC).", "search of the defect's forms with the learned potential PET-MAD, 6 runs (248 to 250 atoms): 136 to 466 s each on 16 vCPUs (AMD EPYC, Intel Xeon).", "r²SCAN single point with a search for lower states in our DFT code (249 atoms): 101 s on 16 vCPUs (AMD EPYC).", "r²SCAN rough single points on the proposed forms in our DFT code, 15 runs (248 to 250 atoms): 38 to 302 s each on 16 vCPUs (AMD EPYC, AMD EPYC 9755, Intel Xeon, Intel Xeon 6975P-C).", "r²SCAN relaxation in our DFT code, 54 runs (248 to 250 atoms): 10 to 38 s each on one H100.", "relaxations with a learned potential, and not DFT, 19 runs (248 to 250 atoms): 4 to 18 s each on one shared H100.", "r²SCAN single point with a search for lower states in our DFT code, 12 runs (248 to 250 atoms): 11 to 14 s each on one H100.", "HSE06 relaxation in our DFT code (249 atoms): 293 s on 16 vCPUs (AMD EPYC).", "HSE06 single point with a search for lower states in our DFT code (249 atoms): 37 s on one H200.", "HSE06 relaxation in our DFT code, 15 runs (248 to 250 atoms): 15 to 63 s each on one H100.", "HSE06 single point with a search for lower states in our DFT code, 12 runs (248 to 250 atoms): 34 to 134 s each on one H100.", "HISS single point with a search for lower states in our DFT code, 7 runs (248 to 249 atoms): 49 to 61 s each on one H100.", "TASK single point with a search for lower states in our DFT code, 6 runs (248 to 249 atoms): 12 to 16 s each on one H100.", "TASK single point with a search for lower states in our DFT code (249 atoms): 143 s on 16 vCPUs (AMD EPYC)."]}